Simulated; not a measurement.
{"formula": "C14H11NO3", "space_group": "P2_1", "property": "Bader charges", "method": {"name": "r²SCAN+rVV10, with Bader's analysis of the density", "program": "our DFT code", "known_error": "In our tests on over 100 crystals, our DFT code's and VASP's mean charges of an element differed by 0.01 e in the median, and by about 0.3 e at most, in perchlorates, where our DFT code's match a calculation with all the electrons."}, "notes": ["Sites are numbered by element in the order of the structure's list, and are given only where an element's atoms differ by 0.05 e or more.", "A Bader charge is not an oxidation state: in a salt it's usually smaller, and in an alloy it also counts how the atoms share the space.", "Our own script averages the atoms' charges, and gives any maximum of the density on a bond between two like atoms of a non-metal or metalloid to those atoms.", "The remaining notes are on the crystal's structure and ground state.", "In a crystal of molecules, the gap in r²SCAN+rVV10 was typically 35 to 45% narrower than by G₀W₀ in our tests."], "values": {"mean_charges_e": {"C": 0.05, "H": 0.07, "O": -0.65, "N": 0.47}, "charges_of_unlike_sites_e": {"C1": -0.03, "C2": -0.04, "C3": -0.02, "C4": -0.04, "C5": -0.04, "C6": 0.01, "C7": -0.04, "C8": -0.05, "C9": -0.04, "C10": 0.67, "C11": -0.03, "C12": -0.02, "C13": -0.04, "C14": 0.39, "H1": 0.05, "H2": 0.05, "H3": 0.07, "H4": 0.07, "H5": 0.08, "H6": 0.05, "H7": 0.07, "H8": 0.09, "H9": 0.07, "H10": 0.11, "H11": 0.08, "O1": -0.48, "O2": -0.49, "O3": -0.98}, "mean_basin_volumes_Å3": {"C": 10.9, "H": 6.6, "O": 14.8, "N": 6.5}}, "structure": {"cell": {"a": 8.48, "b": 6.042, "c": 11.259, "beta": 94.14}, "sites": [["C", "2a", 0.036, 0, 0.1968], ["C", "2a", 0.0815, 0.6289, 0.1283], ["C", "2a", 0.0803, 0.0903, 0.8819], ["C", "2a", 0.1261, 0.463, 0.8135], ["C", "2a", 0.1398, 0.8332, 0.1682], ["C", "2a", 0.1836, 0.2577, 0.8529], ["C", "2a", 0.1887, 0.9409, 0.5022], ["C", "2a", 0.2484, 0.7324, 0.4771], ["C", "2a", 0.2509, 0.0599, 0.6001], ["C", "2a", 0.3559, 0.2174, 0.8622], ["C", "2a", 0.3717, 0.6432, 0.55], ["C", "2a", 0.3742, 0.9699, 0.674], ["C", "2a", 0.4346, 0.7621, 0.6479], ["C", "2a", 0.4464, 0.0825, 0.7805], ["H", "2a", 0.0814, 0.16, 0.2265], ["H", "2a", 0.093, 0.0108, 0.445], ["H", "2a", 0.1265, 0.9319, 0.9136], ["H", "2a", 0.1616, 0.4997, 0.1037], ["H", "2a", 0.2082, 0.5909, 0.7905], ["H", "2a", 0.1989, 0.641, 0.4002], ["H", "2a", 0.2051, 0.2226, 0.6187], ["H", "2a", 0.2659, 0.8633, 0.1754], ["H", "2a", 0.4196, 0.4818, 0.5311], ["H", "2a", 0.4462, 0.5073, 0.1797], ["H", "2a", 0.47, 0.1926, 0.2946], ["O", "2a", 0.3404, 0.2102, 0.0702], ["O", "2a", 0.4257, 0.7203, -0.0048], ["O", "2a", 0.4515, 0.322, 0.7846], ["N", "2a", 0.4299, 0.2175, 0.9903]], "relaxed_in": "r²SCAN+rVV10", "starting_structure": "a measured one from the Crystallography Open Database"}, "ground_state": {"method": "r²SCAN+rVV10", "program": "our DFT code", "energy_above_hull_meV_per_atom": 359, "magnetic_order": "none"}, "notes_on_the_results": {"notes": ["The basins leave out 4% of the cell, where the density is under 0.001 electrons per bohr³.", "The remaining notes are on the crystal's structure and ground state.", "Its volume ends 6% smaller than in the measured structure from which it began. The calculation leaves out thermal and zero-point expansion."]}, "run_times": {"this_property": ["Our DFT code, r²SCAN+rVV10 single point with Bader charges (58 atoms, 72 k-points): 37 s on 16 vCPUs (AMD EPYC)."]}}